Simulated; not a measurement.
{"series": "Core levels of the products of the adsorption of SiMe3Cl on hydroxylated (0001) faces of semiconductors", "what_changes": "the compound", "about": "These values are gathered from the members' own records, and the series may have further members that aren't given here. A pair of members is compared in the methods that have both. The methods disagree on it if two put it in opposite orders, each by more than any stated margin, and it's otherwise too close to tell if one is within that margin. Signs are counted likewise. A percentage is null where the mean size is within the margin. Agreement between methods doesn't show that they're right.", "quantities": [{"quantity": "Si 2p3/2 binding energy from the clean face's vacuum level, in eV", "methods_and_checks": ["Plane-wave PAW DFT in VASP 6.6.1, as the difference of total energies with and without a core hole, corrected on a surface for the hole's periodic images. Each functional takes the same structure, which r²SCAN+rVV10 in our DFT code relaxed, mostly from a learned potential's proposal. Each element's binding energies are tied to one measured line, so the functionals' agreement on their size shows little, and it's their changes between members that test them. The runs have a frozen core, and on our test molecules r²SCAN's 2p shifts of Al, Si, P and S were on average 6 to 7% larger than all-electron PySCF's, by up to 0.6 eV, and some metals' were off by as large a share or more. A small shift whose initial- and final-state parts nearly cancel can be off by a larger one. A member with unlike atoms of an element gives the sort that its note names. Unless the quantity names an element, that atom can be of another element from one member to the next, as the one that binds comes first. Outside metals each face has its own zero, its vacuum level, so a change of binding energy between faces includes that of their potentials, and spectra wouldn't show it as it stands. Members can differ in their site and coverage, and their own records have the known errors."], "members": [{"member": "GaN(0001), with OH on three in four of the top Ga atoms and H₂O on the rest", "note": "2p3/2 of Si in C3H9Si, bonded to 3 C, and to O of the surface; its own record has a doubt; its sort is unchecked against measurements", "r²SCAN": 105.8, "HSE06": 105.85, "PBEsol": 105.74}, {"member": "hydroxylated wurtzite ZnO(0001), with 5.6 bridging OH per nm²", "note": "2p3/2 of Si in C3H9Si, bonded to 3 C, and to O of the surface; its own record has a doubt; its sort is unchecked against measurements", "r²SCAN": 103.54, "HSE06": 103.53, "PBEsol": 103.52}], "agreement": {"margin": 0.1, "all methods": {"on_each_member's_sign": {"agree": 2, "disagree": 0}, "on_each_pair's_order": {"agree": 1, "disagree": 0}}, "HSE06 against r²SCAN": {"on_each_member's_sign": {"agree": 2, "disagree": 0}, "on_each_pair's_order": {"agree": 1, "disagree": 0}, "mean_difference": 0.02, "mean_absolute_difference_as_percent_of_the_mean_size": 0.0, "mean_absolute_difference_in_changes_between_members_as_percent_of_their_mean_size": 2.7}, "PBEsol against r²SCAN": {"on_each_member's_sign": {"agree": 2, "disagree": 0}, "on_each_pair's_order": {"agree": 1, "disagree": 0}, "mean_difference": -0.04, "mean_absolute_difference_as_percent_of_the_mean_size": 0.0, "mean_absolute_difference_in_changes_between_members_as_percent_of_their_mean_size": 1.8}}}, {"quantity": "shift from free SiMe3Cl's Si bonded to 3 C and Cl, in eV", "methods_and_checks": ["Plane-wave PAW DFT in VASP 6.6.1, as the difference of total energies with and without a core hole, corrected on a surface for the hole's periodic images. Each functional takes the same structure, which r²SCAN+rVV10 in our DFT code relaxed, mostly from a learned potential's proposal. Each element's binding energies are tied to one measured line, so the functionals' agreement on their size shows little, and it's their changes between members that test them. The runs have a frozen core, and on our test molecules r²SCAN's 2p shifts of Al, Si, P and S were on average 6 to 7% larger than all-electron PySCF's, by up to 0.6 eV, and some metals' were off by as large a share or more. A small shift whose initial- and final-state parts nearly cancel can be off by a larger one. A member with unlike atoms of an element gives the sort that its note names. Unless the quantity names an element, that atom can be of another element from one member to the next, as the one that binds comes first. Outside metals each face has its own zero, its vacuum level, so a change of binding energy between faces includes that of their potentials, and spectra wouldn't show it as it stands. Members can differ in their site and coverage, and their own records have the known errors."], "members": [{"member": "GaN(0001), with OH on three in four of the top Ga atoms and H₂O on the rest", "note": "2p3/2 of Si in C3H9Si, bonded to 3 C, and to O of the surface; counted from free SiMe3Cl's Si bonded to 3 C and Cl; its own record has a doubt; its sort is unchecked against measurements", "r²SCAN": -1.12, "HSE06": -1.1, "PBEsol": -1.15}, {"member": "hydroxylated wurtzite ZnO(0001), with 5.6 bridging OH per nm²", "note": "2p3/2 of Si in C3H9Si, bonded to 3 C, and to O of the surface; counted from free SiMe3Cl's Si bonded to 3 C and Cl; its own record has a doubt; its sort is unchecked against measurements", "r²SCAN": -3.38, "HSE06": -3.42, "PBEsol": -3.38}], "agreement": {"margin": 0.1, "all methods": {"on_each_member's_sign": {"agree": 2, "disagree": 0}, "on_each_pair's_order": {"agree": 1, "disagree": 0}}, "HSE06 against r²SCAN": {"on_each_member's_sign": {"agree": 2, "disagree": 0}, "on_each_pair's_order": {"agree": 1, "disagree": 0}, "mean_difference": -0.01, "mean_absolute_difference_as_percent_of_the_mean_size": 1.3, "mean_absolute_difference_in_changes_between_members_as_percent_of_their_mean_size": 2.7}, "PBEsol against r²SCAN": {"on_each_member's_sign": {"agree": 2, "disagree": 0}, "on_each_pair's_order": {"agree": 1, "disagree": 0}, "mean_difference": -0.015, "mean_absolute_difference_as_percent_of_the_mean_size": 0.7, "mean_absolute_difference_in_changes_between_members_as_percent_of_their_mean_size": 1.3}}}, {"quantity": "Cl 2p3/2 binding energy from the clean face's vacuum level, in eV", "methods_and_checks": ["Plane-wave PAW DFT in VASP 6.6.1, as the difference of total energies with and without a core hole, corrected on a surface for the hole's periodic images. Each functional takes the same structure, which r²SCAN+rVV10 in our DFT code relaxed, mostly from a learned potential's proposal. Each element's binding energies are tied to one measured line, so the functionals' agreement on their size shows little, and it's their changes between members that test them. The runs have a frozen core, and on our test molecules r²SCAN's 2p shifts of Al, Si, P and S were on average 6 to 7% larger than all-electron PySCF's, by up to 0.6 eV, and some metals' were off by as large a share or more. A small shift whose initial- and final-state parts nearly cancel can be off by a larger one. A member with unlike atoms of an element gives the sort that its note names. Unless the quantity names an element, that atom can be of another element from one member to the next, as the one that binds comes first. Outside metals each face has its own zero, its vacuum level, so a change of binding energy between faces includes that of their potentials, and spectra wouldn't show it as it stands. Members can differ in their site and coverage, and their own records have the known errors."], "members": [{"member": "GaN(0001), with OH on three in four of the top Ga atoms and H₂O on the rest", "note": "2p3/2 of Cl, bonded to Ga of the surface; its own record has a doubt; its sort is unchecked against measurements", "r²SCAN": 203.53, "HSE06": 203.55, "PBEsol": 203.5}, {"member": "hydroxylated wurtzite ZnO(0001), with 5.6 bridging OH per nm²", "note": "2p3/2 of Cl, bonded to Zn of the surface; its own record has a doubt; its sort is unchecked against measurements", "r²SCAN": 201.57, "HSE06": 201.52, "PBEsol": 201.63}], "agreement": {"margin": 0.1, "all methods": {"on_each_member's_sign": {"agree": 2, "disagree": 0}, "on_each_pair's_order": {"agree": 1, "disagree": 0}}, "HSE06 against r²SCAN": {"on_each_member's_sign": {"agree": 2, "disagree": 0}, "on_each_pair's_order": {"agree": 1, "disagree": 0}, "mean_difference": -0.015, "mean_absolute_difference_as_percent_of_the_mean_size": 0.0, "mean_absolute_difference_in_changes_between_members_as_percent_of_their_mean_size": 3.6}, "PBEsol against r²SCAN": {"on_each_member's_sign": {"agree": 2, "disagree": 0}, "on_each_pair's_order": {"agree": 1, "disagree": 0}, "mean_difference": 0.015, "mean_absolute_difference_as_percent_of_the_mean_size": 0.0, "mean_absolute_difference_in_changes_between_members_as_percent_of_their_mean_size": 4.6}}}, {"quantity": "shift from free SiMe3Cl's Cl bonded to Si, in eV", "methods_and_checks": ["Plane-wave PAW DFT in VASP 6.6.1, as the difference of total energies with and without a core hole, corrected on a surface for the hole's periodic images. Each functional takes the same structure, which r²SCAN+rVV10 in our DFT code relaxed, mostly from a learned potential's proposal. Each element's binding energies are tied to one measured line, so the functionals' agreement on their size shows little, and it's their changes between members that test them. The runs have a frozen core, and on our test molecules r²SCAN's 2p shifts of Al, Si, P and S were on average 6 to 7% larger than all-electron PySCF's, by up to 0.6 eV, and some metals' were off by as large a share or more. A small shift whose initial- and final-state parts nearly cancel can be off by a larger one. A member with unlike atoms of an element gives the sort that its note names. Unless the quantity names an element, that atom can be of another element from one member to the next, as the one that binds comes first. Outside metals each face has its own zero, its vacuum level, so a change of binding energy between faces includes that of their potentials, and spectra wouldn't show it as it stands. Members can differ in their site and coverage, and their own records have the known errors."], "members": [{"member": "GaN(0001), with OH on three in four of the top Ga atoms and H₂O on the rest", "note": "2p3/2 of Cl, bonded to Ga of the surface; counted from free SiMe3Cl's Cl bonded to Si; its own record has a doubt; its sort is unchecked against measurements", "r²SCAN": -1.8, "HSE06": -1.76, "PBEsol": -1.82}, {"member": "hydroxylated wurtzite ZnO(0001), with 5.6 bridging OH per nm²", "note": "2p3/2 of Cl, bonded to Zn of the surface; counted from free SiMe3Cl's Cl bonded to Si; its own record has a doubt; its sort is unchecked against measurements", "r²SCAN": -3.75, "HSE06": -3.78, "PBEsol": -3.69}], "agreement": {"margin": 0.1, "all methods": {"on_each_member's_sign": {"agree": 2, "disagree": 0}, "on_each_pair's_order": {"agree": 1, "disagree": 0}}, "HSE06 against r²SCAN": {"on_each_member's_sign": {"agree": 2, "disagree": 0}, "on_each_pair's_order": {"agree": 1, "disagree": 0}, "mean_difference": 0.005, "mean_absolute_difference_as_percent_of_the_mean_size": 1.3, "mean_absolute_difference_in_changes_between_members_as_percent_of_their_mean_size": 3.6}, "PBEsol against r²SCAN": {"on_each_member's_sign": {"agree": 2, "disagree": 0}, "on_each_pair's_order": {"agree": 1, "disagree": 0}, "mean_difference": 0.02, "mean_absolute_difference_as_percent_of_the_mean_size": 1.4, "mean_absolute_difference_in_changes_between_members_as_percent_of_their_mean_size": 4.1}}}, {"quantity": "C 1s binding energy from the clean face's vacuum level, in eV", "methods_and_checks": ["Plane-wave PAW DFT in VASP 6.6.1, as the difference of total energies with and without a core hole, corrected on a surface for the hole's periodic images. Each functional takes the same structure, which r²SCAN+rVV10 in our DFT code relaxed, mostly from a learned potential's proposal. Each element's binding energies are tied to one measured line, so the functionals' agreement on their size shows little, and it's their changes between members that test them. The runs have a frozen core, and on our test molecules r²SCAN's 2p shifts of Al, Si, P and S were on average 6 to 7% larger than all-electron PySCF's, by up to 0.6 eV, and some metals' were off by as large a share or more. A small shift whose initial- and final-state parts nearly cancel can be off by a larger one. A member with unlike atoms of an element gives the sort that its note names. Unless the quantity names an element, that atom can be of another element from one member to the next, as the one that binds comes first. Outside metals each face has its own zero, its vacuum level, so a change of binding energy between faces includes that of their potentials, and spectra wouldn't show it as it stands. Members can differ in their site and coverage, and their own records have the known errors."], "members": [{"member": "GaN(0001), with OH on three in four of the top Ga atoms and H₂O on the rest", "note": "1s of C in C3H9Si, bonded to 3 H and Si; its own record has a doubt; its sort is unchecked against measurements", "r²SCAN": 289.17, "HSE06": 289.23, "PBEsol": 289.19}, {"member": "hydroxylated wurtzite ZnO(0001), with 5.6 bridging OH per nm²", "note": "1s of C in C3H9Si, bonded to 3 H and Si; its own record has a doubt; its sort is unchecked against measurements", "r²SCAN": 287.34, "HSE06": 287.36, "PBEsol": 287.36}], "agreement": {"margin": 0.1, "all methods": {"on_each_member's_sign": {"agree": 2, "disagree": 0}, "on_each_pair's_order": {"agree": 1, "disagree": 0}}, "HSE06 against r²SCAN": {"on_each_member's_sign": {"agree": 2, "disagree": 0}, "on_each_pair's_order": {"agree": 1, "disagree": 0}, "mean_difference": 0.04, "mean_absolute_difference_as_percent_of_the_mean_size": 0.0, "mean_absolute_difference_in_changes_between_members_as_percent_of_their_mean_size": 2.2}, "PBEsol against r²SCAN": {"on_each_member's_sign": {"agree": 2, "disagree": 0}, "on_each_pair's_order": {"agree": 1, "disagree": 0}, "mean_difference": 0.02, "mean_absolute_difference_as_percent_of_the_mean_size": 0.0, "mean_absolute_difference_in_changes_between_members_as_percent_of_their_mean_size": 0.0}}}, {"quantity": "shift from free SiMe3Cl's C bonded to 3 H and Si, in eV", "methods_and_checks": ["Plane-wave PAW DFT in VASP 6.6.1, as the difference of total energies with and without a core hole, corrected on a surface for the hole's periodic images. Each functional takes the same structure, which r²SCAN+rVV10 in our DFT code relaxed, mostly from a learned potential's proposal. Each element's binding energies are tied to one measured line, so the functionals' agreement on their size shows little, and it's their changes between members that test them. The runs have a frozen core, and on our test molecules r²SCAN's 2p shifts of Al, Si, P and S were on average 6 to 7% larger than all-electron PySCF's, by up to 0.6 eV, and some metals' were off by as large a share or more. A small shift whose initial- and final-state parts nearly cancel can be off by a larger one. A member with unlike atoms of an element gives the sort that its note names. Unless the quantity names an element, that atom can be of another element from one member to the next, as the one that binds comes first. Outside metals each face has its own zero, its vacuum level, so a change of binding energy between faces includes that of their potentials, and spectra wouldn't show it as it stands. Members can differ in their site and coverage, and their own records have the known errors."], "members": [{"member": "GaN(0001), with OH on three in four of the top Ga atoms and H₂O on the rest", "note": "1s of C in C3H9Si, bonded to 3 H and Si; counted from free SiMe3Cl's C bonded to 3 H and Si; its own record has a doubt; its sort is unchecked against measurements", "r²SCAN": -0.97, "HSE06": -0.94, "PBEsol": -1.0}, {"member": "hydroxylated wurtzite ZnO(0001), with 5.6 bridging OH per nm²", "note": "1s of C in C3H9Si, bonded to 3 H and Si; counted from free SiMe3Cl's C bonded to 3 H and Si; its own record has a doubt; its sort is unchecked against measurements", "r²SCAN": -2.81, "HSE06": -2.81, "PBEsol": -2.83}], "agreement": {"margin": 0.1, "all methods": {"on_each_member's_sign": {"agree": 2, "disagree": 0}, "on_each_pair's_order": {"agree": 1, "disagree": 0}}, "HSE06 against r²SCAN": {"on_each_member's_sign": {"agree": 2, "disagree": 0}, "on_each_pair's_order": {"agree": 1, "disagree": 0}, "mean_difference": 0.015, "mean_absolute_difference_as_percent_of_the_mean_size": 0.8, "mean_absolute_difference_in_changes_between_members_as_percent_of_their_mean_size": 1.6}, "PBEsol against r²SCAN": {"on_each_member's_sign": {"agree": 2, "disagree": 0}, "on_each_pair's_order": {"agree": 1, "disagree": 0}, "mean_difference": -0.025, "mean_absolute_difference_as_percent_of_the_mean_size": 1.3, "mean_absolute_difference_in_changes_between_members_as_percent_of_their_mean_size": 0.5}}}, {"quantity": "shift from the substrate's own line, of a surface atom that the species has changed, in eV", "methods_and_checks": ["Plane-wave PAW DFT in VASP 6.6.1, as the difference of total energies with and without a core hole, corrected on a surface for the hole's periodic images. Each functional takes the same structure, which r²SCAN+rVV10 in our DFT code relaxed, mostly from a learned potential's proposal. Each element's binding energies are tied to one measured line, so the functionals' agreement on their size shows little, and it's their changes between members that test them. The runs have a frozen core, and on our test molecules r²SCAN's 2p shifts of Al, Si, P and S were on average 6 to 7% larger than all-electron PySCF's, by up to 0.6 eV, and some metals' were off by as large a share or more. A small shift whose initial- and final-state parts nearly cancel can be off by a larger one. A member with unlike atoms of an element gives the sort that its note names. Unless the quantity names an element, that atom can be of another element from one member to the next, as the one that binds comes first. Outside metals each face has its own zero, its vacuum level, so a change of binding energy between faces includes that of their potentials, and spectra wouldn't show it as it stands. Members can differ in their site and coverage, and their own records have the known errors."], "members": [{"member": "GaN(0001), with OH on three in four of the top Ga atoms and H₂O on the rest", "note": "2p3/2 of surface Ga bonded to 3 N, and to Cl of the species; its own record has a doubt; its sort is unchecked against measurements. Its polar slab has a field that, by a PBEsol test of one ending, lowers the top's lines against the substrate's own by roughly 0.2 eV, which can be most of a shift.", "r²SCAN": 0.12, "HSE06": 0.11, "PBEsol": 0.1}, {"member": "hydroxylated wurtzite ZnO(0001), with 5.6 bridging OH per nm²", "note": "2p3/2 of surface Zn bonded to 3 O, and to Cl of the species; its own record has a doubt; its sort is unchecked against measurements. Its polar slab has a field that, by a PBEsol test of one ending, lowers the top's lines against the substrate's own by roughly 0.2 eV, which can be most of a shift.", "r²SCAN": 0.37, "HSE06": 0.41, "PBEsol": 0.32}], "agreement": {"margin": 0.1, "all methods": {"on_each_member's_sign": {"agree": 1, "disagree": 0, "too_close_to_tell": 1}, "on_each_pair's_order": {"agree": 1, "disagree": 0}}, "HSE06 against r²SCAN": {"on_each_member's_sign": {"agree": 2, "disagree": 0}, "on_each_pair's_order": {"agree": 1, "disagree": 0}, "mean_difference": 0.015, "mean_absolute_difference_as_percent_of_the_mean_size": 10.2, "mean_absolute_difference_in_changes_between_members_as_percent_of_their_mean_size": 20.0}, "PBEsol against r²SCAN": {"on_each_member's_sign": {"agree": 1, "disagree": 0, "too_close_to_tell": 1}, "on_each_pair's_order": {"agree": 1, "disagree": 0}, "mean_difference": -0.035, "mean_absolute_difference_as_percent_of_the_mean_size": 14.3, "mean_absolute_difference_in_changes_between_members_as_percent_of_their_mean_size": 12.0}}}]}